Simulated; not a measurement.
{"series": "Ru adatoms at steps of Re", "what_changes": "the step", "about": "These values are gathered from the members' own records, and the series may have further members that aren't given here. A pair of members is compared in the methods that have both. The methods disagree on it if two put it in opposite orders, each by more than any stated margin, and it's otherwise too close to tell if one is within that margin. Signs are counted likewise. A percentage is null where the mean size is within the margin. Agreement between methods doesn't show that they're right.", "quantities": [{"quantity": "barrier for hopping along the step's foot, in eV", "methods_and_checks": ["Plane-wave PAW in the DFT code. Sites and paths were searched on a learned potential that was corrected to each member's first method, and were converged in every semilocal one, while any hybrid's values are single points. The steps lie only four to six rows apart, and wider terraces weren't tried. That, the slab's thinness and its k-mesh can each move a small value by a large part of itself. A barrier for hopping is the highest saddle on the lowest route that was found from the adatom's lowest site to a copy of it, less that site's energy. Against 5 measured barriers along steps, r²SCAN+rVV10's median error is 35% (0.27 eV), and against 10 measured Ehrlich–Schwoebel barriers it is 0.15 eV (120% of their mean size), with 0.68 eV the worst. PBEsol's are 39% and 136%, and RPBE's 30% and 98%. Always guessing the median measured value would err by 18% and 0.05 eV (44%), so both miss our marks. It was noticed afterwards that one measured descent probably counts from a trap at the step's brink. Counted so, r²SCAN+rVV10's median error falls to 0.10 eV (85%), which still misses. Real steps have kinks, at which descent can be easier."], "members": [{"member": "a B step (with a triangular microfacet) of Re(0001)", "r²SCAN+rVV10": 0.471, "PBEsol": 0.585, "RPBE": 0.486}, {"member": "an A step (with a square microfacet) of Re(0001)", "r²SCAN+rVV10": 1.181, "PBEsol": 1.212, "RPBE": 1.147}], "agreement": {"margin": 0.02, "all methods": {"on_each_member's_sign": {"agree": 2, "disagree": 0}, "on_each_pair's_order": {"agree": 1, "disagree": 0}}, "PBEsol against r²SCAN+rVV10": {"on_each_member's_sign": {"agree": 2, "disagree": 0}, "on_each_pair's_order": {"agree": 1, "disagree": 0}, "mean_difference": 0.0725, "mean_absolute_difference_as_percent_of_the_mean_size": 8.8, "mean_absolute_difference_in_changes_between_members_as_percent_of_their_mean_size": 11.7}, "RPBE against r²SCAN+rVV10": {"on_each_member's_sign": {"agree": 2, "disagree": 0}, "on_each_pair's_order": {"agree": 1, "disagree": 0}, "mean_difference": -0.0095, "mean_absolute_difference_as_percent_of_the_mean_size": 3.0, "mean_absolute_difference_in_changes_between_members_as_percent_of_their_mean_size": 6.9}}}, {"quantity": "Ehrlich–Schwoebel barrier, by a hop, in eV", "methods_and_checks": ["Plane-wave PAW in the DFT code. Sites and paths were searched on a learned potential that was corrected to each member's first method, and were converged in every semilocal one, while any hybrid's values are single points. The steps lie only four to six rows apart, and wider terraces weren't tried. That, the slab's thinness and its k-mesh can each move a small value by a large part of itself. An Ehrlich–Schwoebel barrier is the descent's saddle less that of the terrace's hop. Against 5 measured barriers along steps, r²SCAN+rVV10's median error is 35% (0.27 eV), and against 10 measured Ehrlich–Schwoebel barriers it is 0.15 eV (120% of their mean size), with 0.68 eV the worst. PBEsol's are 39% and 136%, and RPBE's 30% and 98%. Always guessing the median measured value would err by 18% and 0.05 eV (44%), so both miss our marks. It was noticed afterwards that one measured descent probably counts from a trap at the step's brink. Counted so, r²SCAN+rVV10's median error falls to 0.10 eV (85%), which still misses. Real steps have kinks, at which descent can be easier."], "members": [{"member": "a B step (with a triangular microfacet) of Re(0001)", "r²SCAN+rVV10": 0.32, "PBEsol": 0.439}, {"member": "an A step (with a square microfacet) of Re(0001)", "r²SCAN+rVV10": 0.303}]}, {"quantity": "Ehrlich–Schwoebel barrier, by exchange, in eV", "methods_and_checks": ["Plane-wave PAW in the DFT code. Sites and paths were searched on a learned potential that was corrected to each member's first method, and were converged in every semilocal one, while any hybrid's values are single points. The steps lie only four to six rows apart, and wider terraces weren't tried. That, the slab's thinness and its k-mesh can each move a small value by a large part of itself. An Ehrlich–Schwoebel barrier is the descent's saddle less that of the terrace's hop. Against 5 measured barriers along steps, r²SCAN+rVV10's median error is 35% (0.27 eV), and against 10 measured Ehrlich–Schwoebel barriers it is 0.15 eV (120% of their mean size), with 0.68 eV the worst. PBEsol's are 39% and 136%, and RPBE's 30% and 98%. Always guessing the median measured value would err by 18% and 0.05 eV (44%), so both miss our marks. It was noticed afterwards that one measured descent probably counts from a trap at the step's brink. Counted so, r²SCAN+rVV10's median error falls to 0.10 eV (85%), which still misses. Real steps have kinks, at which descent can be easier."], "members": [{"member": "a B step (with a triangular microfacet) of Re(0001)", "r²SCAN+rVV10": 0.284, "PBEsol": 0.275}, {"member": "an A step (with a square microfacet) of Re(0001)", "r²SCAN+rVV10": 0.024}]}, {"quantity": "energy at the step's foot, from the terrace, in eV", "methods_and_checks": ["Plane-wave PAW in the DFT code. Sites and paths were searched on a learned potential that was corrected to each member's first method, and were converged in every semilocal one, while any hybrid's values are single points. The steps lie only four to six rows apart, and wider terraces weren't tried. That, the slab's thinness and its k-mesh can each move a small value by a large part of itself. It is negative where the step's foot binds the adatom more strongly than the terrace does. It wasn't checked against measurements."], "members": [{"member": "a B step (with a triangular microfacet) of Re(0001)", "r²SCAN+rVV10": -0.73, "PBEsol": -0.769, "RPBE": -0.549}, {"member": "an A step (with a square microfacet) of Re(0001)"}]}, {"quantity": "adsorption energy at the step's foot, in eV", "methods_and_checks": ["Plane-wave PAW in the DFT code. Sites and paths were searched on a learned potential that was corrected to each member's first method, and were converged in every semilocal one, while any hybrid's values are single points. The steps lie only four to six rows apart, and wider terraces weren't tried. That, the slab's thinness and its k-mesh can each move a small value by a large part of itself. An adsorption energy is from the clean slab and the free atom, and is negative where the atom binds. Against 26 measured adsorption energies of metal atoms, nearly all on metals, r²SCAN+rVV10's median error is 26% (0.53 eV; always guessing the measured median gives 15%), and it binds too strongly in 21. That misses our mark of 10%."], "members": [{"member": "a B step (with a triangular microfacet) of Re(0001)", "r²SCAN+rVV10": -6.378, "PBEsol": -7.439, "RPBE": -5.791}, {"member": "an A step (with a square microfacet) of Re(0001)", "r²SCAN+rVV10": -7.042, "PBEsol": -8.057, "RPBE": -6.434}], "agreement": {"margin": 0.02, "all methods": {"on_each_member's_sign": {"agree": 2, "disagree": 0}, "on_each_pair's_order": {"agree": 1, "disagree": 0}}, "PBEsol against r²SCAN+rVV10": {"on_each_member's_sign": {"agree": 2, "disagree": 0}, "on_each_pair's_order": {"agree": 1, "disagree": 0}, "mean_difference": -1.04, "mean_absolute_difference_as_percent_of_the_mean_size": 15.5, "mean_absolute_difference_in_changes_between_members_as_percent_of_their_mean_size": 6.9}, "RPBE against r²SCAN+rVV10": {"on_each_member's_sign": {"agree": 2, "disagree": 0}, "on_each_pair's_order": {"agree": 1, "disagree": 0}, "mean_difference": 0.597, "mean_absolute_difference_as_percent_of_the_mean_size": 8.9, "mean_absolute_difference_in_changes_between_members_as_percent_of_their_mean_size": 3.2}}}]}